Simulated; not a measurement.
{"formula": "SrZnMn(PO4)2", "space_group": "P-1", "property": "orbital make-up of the electronic states", "method": {"name": "r²SCAN+U (U = 1.7 eV on Mn), with Löwdin's projections of the states", "program": "our DFT code", "known_error": "In our tests on eleven compounds of Cr to Ni, VASP's U, which acts on other orbitals than our DFT code's, gave the d states 1 to 9 points more of the valence edge, in one made the lowest empty state another band's, and moved the d states' centre up by up to 0.4 eV and the anion's p down by up to 0.6 in the five where those were compared, while another choice of orbitals often changes a share by 10 to 60% of itself."}, "notes": ["Our DFT code projects the states on free atoms' orbitals, made orthogonal by Löwdin's method, and our own script averages over energy, so counts and shares are approximate.", "A shell's centre is the mean energy of the middle 80% of its filled states, over all its element's atoms, and its marks are the means around their 10% and 90% points. Its count includes its share of the bonds, so a formally empty shell has one too.", "What a shell has below the lowest energy that is counted, as in the 2s bands of N, O and F, is left out, so its count can be short.", "In our tests against measurement (in arXiv:1505.05245 and arXiv:2007.11150), r²SCAN put the d states of Zn and Cd 1.6 to 3.2 eV too high.", "Energies are from the valence-band top, and states are counted down to −12 eV, or −17 for Zn 3d. A shell may have gaps between its marks, so its centre is a mean and needn't be a level. Weight in a distant band can pull a mark far out, and the centre too.", "The U lowers the filled states of the shell that it acts on and raises the empty ones, so these figures depend on its size.", "The shares of the highest filled and the lowest empty state are means over any states that are degenerate with them. Those within 0.3 eV can differ, since a flatter band nearby can outweigh that state.", "The empty d shell of Sr is projected on for the shares, and not for the counts.", "The d shell of Sr is wide enough to take in part of the neighbours' states, so its weight in the filled states can be too high.", "The remaining notes are on the crystal's structure and ground state.", "In our tests on oxides of divalent Mn or Ni, the gap in r²SCAN with a U was mostly too narrow, by up to 1.8 eV.", "r²SCAN+U can choose the wrong magnetic order, or give one to a crystal that really has none."], "caution": "Some of these results are doubtful; see the notes after them.", "structure": {"cell": {"a": 5.463, "b": 6.906, "c": 9.427, "alpha": 110.5, "beta": 102.04, "gamma": 97.72}, "sites": [["Sr", "2i", 0.2395, 0.2988, 0.047], ["Zn", "2i", 0.0059, 0.1202, 0.3583], ["Mn", "2i", 0.3731, 0.6665, 0.4415], ["P", "2i", 0.164, 0.4831, 0.7021], ["P", "2i", 0.3909, 0.9176, 0.2236], ["O", "2i", 0.016, 0.2527, 0.5841], ["O", "2i", 0.0422, 0.3811, 0.3063], ["O", "2i", 0.2044, 0.9493, 0.0936], ["O", "2i", 0.2627, 0.5025, 0.8695], ["O", "2i", 0.3234, 0.6935, 0.22], ["O", "2i", 0.3289, 0.0311, 0.7839], ["O", "2i", 0.3582, 0.0732, 0.3836], ["O", "2i", 0.3867, 0.5554, 0.6405]], "relaxed_in": "r²SCAN+U (U = 1.7 eV on Mn)", "starting_structure": "a calculated one from the Materials Project"}, "values": {"filled_shells": {"Zn 3d": {"electrons_per_atom": 9.9, "centre_eV": -5.24, "lower_mark_eV": -6.7, "upper_mark_eV": -3.3}, "Mn 3d": {"electrons_per_atom": 5.2, "centre_eV": -2.05, "lower_mark_eV": -4.8, "upper_mark_eV": -0.1}, "P 3p": {"electrons_per_atom": 1.0, "centre_eV": -5.94, "lower_mark_eV": -7.2, "upper_mark_eV": -3.3}, "O 2p": {"electrons_per_atom": 5.1, "centre_eV": -3.74, "lower_mark_eV": -7.2, "upper_mark_eV": -1.4}}, "shares_within_0.3_eV_of_the_valence_band_top_percent": {"Mn 3d": 51, "O 2p": 44, "P 3p": 1, "the rest": 3}, "shares_within_0.3_eV_of_the_conduction_band_bottom_percent": {"O 2p": 6, "Mn 3d": 1, "Sr 4d": 1, "P 3p": 1, "the rest": 91}, "shares_of_the_highest_filled_state_percent": {"Mn 3d": 50, "O 2p": 45, "Zn 3d": 1, "P 3p": 1, "the rest": 3}, "shares_of_the_lowest_empty_state_percent": {"O 2p": 4, "Mn 3d": 1, "P 3p": 1, "Sr 4d": 1, "the rest": 94}}, "ground_state": {"method": "r²SCAN+U", "program": "our DFT code", "energy_above_hull_meV_per_atom": 14, "magnetic_order": "antiferromagnetic"}, "notes_on_the_results": {"notes": ["The rest of the states lies in shells that aren't named, such as most elements' outer s, or in no orbital, as between the atoms. At the conduction-band bottom it is so large that the named shells are a poor description. Most metals' empty p shells aren't projected on, so their neighbours' counts and shares take in part of that weight."]}, "run_times": {"this_property": ["Our DFT code, r²SCAN+U single point with density of states, 2 runs (52 atoms, 36 k-points, 378-point k-mesh for the density of states, spin-polarised): 5.8 to 6.7 min each on 16 vCPUs (AMD EPYC).", "Of these, the runs added for the analysis of the shells (methods run: r²SCAN+U) used 93 vCPU-minutes.", "Of these, the runs added for the analysis of the band edges (methods run: r²SCAN+U) used 1.8 vCPU-hours.", "A calculation may also rest on runs that weren't added for it."]}}